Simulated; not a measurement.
{"formula": "Ti3TlC", "space_group": "Pm-3m", "property": "Bader charges", "method": {"name": "r²SCAN, with Bader's analysis of the density", "program": "our DFT code", "known_error": "In our tests on over 100 crystals, our DFT code's and VASP's mean charges of an element differed by 0.01 e in the median, and by about 0.3 e at most, in perchlorates, where our DFT code's match a calculation with all the electrons."}, "notes": ["A Bader charge is not an oxidation state: in a salt it's usually smaller, and in an alloy it also counts how the atoms share the space.", "Our own script averages the atoms' charges, and gives any maximum of the density on a bond between two like atoms of a non-metal or metalloid to those atoms.", "Electrons between the atoms, as in an electride, count as an atom's unless the density has a maximum there.", "The values leave out spin–orbit coupling."], "caution": "The crystal's structure or ground state is in some doubt; see the notes after the results.", "structure": {"cell": {"a": 4.242}, "sites": [["Ti", "3c", 0, 0.5, 0.5], ["Tl", "1a", 0, 0, 0], ["C", "1b", 0.5, 0.5, 0.5]], "relaxed_in": "r²SCAN", "starting_structure": "a calculated one from the Materials Project"}, "values": {"mean_charges_e": {"Ti": 1.34, "Tl": -1.7, "C": -2.32}, "mean_basin_volumes_Å3": {"Ti": 11.0, "Tl": 29.3, "C": 14.2}}, "ground_state": {"method": "r²SCAN", "program": "our DFT code", "energy_above_hull_meV_per_atom": 15, "magnetic_order": "antiferromagnetic"}, "notes_on_the_results": {"notes": ["The remaining notes are on the crystal's structure and ground state.", "DFT often gives a metal weak moments that the real one lacks, so this one's may not be real."]}, "run_times": {"this_property": ["Our DFT code, r²SCAN single point with Bader charges (10 atoms, 864 k-points, spin-polarised): 18 s on 16 vCPUs (AMD EPYC)."]}}